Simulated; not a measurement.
{"formula": "TlMnInCl4", "space_group": "P2_1/m", "property": "relaxed structure and formation energy", "method": {"name": "r²SCAN+U+rVV10 (U = 1.7 eV on Mn)", "program": "our DFT code", "known_error": "On oxides and halides with a U in our tests, it missed measured formation enthalpies by 0.03 eV per atom and volumes by 2% on average. Its competing phases and elements may have used any of our builds. Put on one zero, their energies agreed within 0.13 meV per atom in nine of ten, but about one magnetic run in fifty ended in another state."}, "notes": ["A learned potential took the relaxation's first steps, and DFT finished it. No distortion of lower symmetry was looked for, except any that an order of spins or orbitals brings, so the crystal may be unstable against one.", "The values with spin–orbit coupling rest on a further run, with no atom moved and the spins started along c. All the others leave it out. In our tests on six compounds, our DFT code and VASP differed by 0.01 eV per atom on average in the coupling's effect on the formation energy.", "The hull is built from a list of measured and predicted phases of these elements, in the same method. Most of those were relaxed by a learned potential and then loosely by DFT, which in a few left the potential's cell as it was.", "The energies of the metals with a U, and of O₂, F₂ and Cl₂, each have a shift that is fitted to measured formation enthalpies.", "A label such as Cl1 counts that element's sites, in the structure's order.", "The formation energy is relative to hcp Tl, Mn's fitted energy, fcc In and Cl₂'s fitted energy.", "Our list of phases has no other structure of this formula, so none was compared.", "Its gap is called direct or indirect in the zone of the magnetic cell, which is twice as large as the crystal's primitive cell and folds its bands.", "In our tests on five chlorides and bromides, the gap in r²SCAN with a U was up to 1.5 eV too narrow.", "With spin–orbit coupling a gap in r²SCAN+U+rVV10 is usually too narrow, so it needn't be nearer the real one than the gap without.", "r²SCAN+U+rVV10 can choose the wrong magnetic order, or give one to a crystal that really has none."], "caution": "Some of these results are doubtful; see the notes after them.", "structure": {"cell": {"a": 6.74, "b": 6.964, "c": 9.085, "beta": 110.12}, "sites": [["Tl", "2e", 0.1893, 0.25, 0.0265], ["Mn", "2e", 0.7967, 0.25, 0.2227], ["In", "2e", 0.301, 0.25, 0.5726], ["Cl", "2e", 0.555, 0.25, 0.3555], ["Cl", "2e", 0.6258, 0.25, 0.9484], ["Cl", "4f", -0.0376, 0.4924, 0.7072]], "relaxed_in": "r²SCAN+U+rVV10 (U = 1.7 eV on Mn)", "before_relaxation": {"source": "a calculated one from the Alexandria database", "space_group": "P2_1/m", "cell": {"a": 7.223, "b": 7.321, "c": 8.958, "beta": 109}, "sites": [["Tl", "2e", 0.2057, 0.25, 0.0435], ["Mn", "2e", 0.7675, 0.25, 0.2065], ["In", "2e", 0.2686, 0.25, 0.5662], ["Cl", "2e", 0.563, 0.25, 0.3619], ["Cl", "2e", 0.5885, 0.25, 0.9364], ["Cl", "4f", 0.0124, 0.5011, 0.728]]}}, "values": {"formation_energy_eV_per_atom": -1.254, "energy_above_hull_meV_per_atom": 76, "band_gap_eV": 3.18, "gap_is_direct": false, "least_direct_gap_eV": 3.35, "density_g_per_cm3": 4.28, "volume_Å3_per_atom": 28.6, "magnetic_order": "antiferromagnetic", "kind_of_order_is_decided_in_this_method": true, "net_moment_μB_per_formula_unit": 0.0, "formation_energy_with_spin_orbit_eV_per_atom": -1.224, "band_gap_with_spin_orbit_eV": 2.93, "dimensions_of_bonding": 3, "is_polar": false, "nearest_neighbours_Å": {"Mn–Cl": 2.34, "In–Cl": 3.02, "Tl–Cl": 3.15}, "neighbours": {"Tl": "9 Cl at 3.15 to 3.68 Å and 1 Mn at 3.66 Å", "Mn": "4 Cl (1 at 2.34 and 3 at 2.36 Å) [MnCl₄ tetrahedron, angles 99 to 113°]", "In": "8 Cl at 3.02 to 3.61 Å", "Cl1": "1 Mn at 2.34 Å, 3 In (1 at 3.02 and 2 at 3.61 Å) and 1 Tl at 3.15 Å", "Cl2": "1 Mn at 2.36 Å, 4 Tl (1 at 3.26, 1 at 3.62 and 2 at 3.68 Å) and 1 In at 3.36 Å", "Cl3": "1 Mn at 2.36 Å, 2 In at 3.12 and 3.39 Å and 2 Tl at 3.25 and 3.44 Å"}, "shortest_distances_of_other_pairs_Å": {"Mn–In": 3.77}, "lowest_mixture_of_other_formulas": [{"formula": "TlMnCl3", "space_group": "Pnma", "share_of_atoms": 0.714, "formation_energy_eV_per_atom": -1.48, "structure_is_from": "the Materials Project"}, {"formula": "In7Cl9", "space_group": "Pa-3", "share_of_atoms": 0.254, "formation_energy_eV_per_atom": -1.074, "structure_is_from": "the Materials Project"}, {"formula": "In", "share_of_atoms": 0.032}], "energy_above_that_mixture_meV_per_atom": 76}, "notes_on_the_results": {"notes": ["The lowest orders that were compared lie within 1 meV per magnetic atom of each other, so in this method the crystal would order only below about 10 K, if at all, unless other pairs of spins couple more strongly.", "Through its 9 Cl, Tl shares faces with 2 Tl, 1 Mn and 2 In, edges with 2 Tl, 3 Mn and 2 In, and corners with 4 Tl and 5 In. Through its 4 Cl, Mn shares a face with 1 Tl, edges with 3 Tl and 3 In, and corners with 2 In. Through its 8 Cl, In shares faces with 2 Tl, edges with 2 Tl, 3 Mn and 4 In, and corners with 5 Tl, 2 Mn and 2 In.", "Occupations of the d shells' natural orbitals, out of 1 for each spin, with U = 1.7 eV on Mn: Mn, majority 1.00 × 2, 0.99 × 3 and minority 0.09, 0.08, 0.07, 0.04 × 2.", "Its band edges weren't searched for again with spin–orbit coupling, so its gap with that may be too wide."]}, "run_times": {"relaxation_and_ground_state": ["The learned potential PET-OMat, first guess at the structure, which DFT may not use (14 atoms): 13 s on 4 vCPUs (AMD EPYC).", "Our DFT code, r²SCAN+U+rVV10 single point, 5 runs (14 atoms, spin-polarised): from 16 s (24 k-points, light settings) to 26 s (24 k-points) on 4 vCPUs (Intel Xeon), summing to 1.8 min.", "Our DFT code, r²SCAN+U+rVV10 single point, 14 runs (spin-polarised, light settings): from 10 s (28 atoms, 8 k-points) to 35 s (28 atoms, 24 k-points) on 16 vCPUs (Intel Xeon), summing to 3.5 min.", "Our DFT code, r²SCAN+U+rVV10 relaxation, 5 runs (spin-polarised): from 9 s (14 atoms, 24 k-points, 2 steps) to 95 s (28 atoms, 48 k-points, 2 steps) on 16 vCPUs, summing to 2.8 min.", "Our DFT code, r²SCAN+U+rVV10 single point with band energies, 3 runs (28 atoms, spin-polarised): from 32 s (12 k-points, bands at 16 k-points) to 2.8 min (48 k-points, bands at 96 k-points) on 16 vCPUs (Intel Xeon), summing to 4.5 min.", "Our DFT code, r²SCAN+U+rVV10+SOC single point with band energies (28 atoms, 12 k-points, bands at 16 k-points): 2.4 min on 16 vCPUs (Intel Xeon).", "Together these used 3.7 vCPU-hours."]}}